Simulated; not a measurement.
{"formula": "SrZn2GaAl", "space_group": "Imm2", "property": "plasma frequency and Fermi velocity", "method": {"name": "r²SCAN", "program": "The DFT code and BoltzTraP2 26.3.1", "known_error": "In our tests on 28 metals, its plasma frequencies missed the measured ones by 13% in the median and were mostly too high, most of all in the magnets Fe and FeSn, at 1.7 and 2.6 times the measured."}, "notes": ["BoltzTraP2 interpolated the bands from 320 irreducible k-points. The sums over the Fermi surface are at 300 K, without spin–orbit coupling. The plasma frequency is Drude's, unscreened. All electrons are taken to have one mean free path λ, which isn't calculated. Correlations that make electrons heavier are left out."], "values": {"plasma_frequency_eV": 5.68, "rms_fermi_velocity_1e5_m_per_s": 9.05, "resistivity_times_mean_free_path_1e-16_ohm_m2": 14.0, "lowest_plasma_frequency_eV": 5.6, "highest_plasma_frequency_eV": 5.83, "resistivity_times_mean_free_path_along_best_axis_1e-16_ohm_m2": 13.8, "resistivity_times_mean_free_path_along_worst_axis_1e-16_ohm_m2": 14.2}, "structure": {"cell": {"a": 4.269, "b": 4.291, "c": 11.053}, "sites": [["Sr", "2a", 0, 0, 0], ["Zn", "2a", 0, 0, 0.3833], ["Zn", "2b", 0, 0.5, 0.75], ["Ga", "2a", 0, 0, 0.6148], ["Al", "2b", 0, 0.5, 0.2507]], "relaxed_in": "r²SCAN", "starting_structure": "a calculated one from the Alexandria database"}, "ground_state": {"method": "r²SCAN", "program": "dft", "energy_above_hull_meV_per_atom": 9, "magnetic_order": "none"}, "notes_on_the_results": {"notes": ["The plasma frequency is 5.83 eV along c, 5.60 along b and 5.60 along a, with a root mean square of 5.68. On their own k-mesh, these sums have 0.30 states per eV and atom at the Fermi level.", "The resistivity times λ is 13.8 × 10⁻¹⁶ Ω m² along a, 14.0 along b and 14.2 along c, with a harmonic mean of 14.0."]}, "run_times": {"this_property": ["r²SCAN single point with band energies, 3 runs (5 atoms, 480 k-points): from 20 s (bands at 152 k-points) to 27 s (bands at 320 k-points) on 4 vCPUs (AMD EPYC), summing to 68 s.", "BoltzTraP2, band interpolation and Boltzmann transport, 2 runs (5 atoms, 3 bands): 7 s (152 irreducible k-points) and 7 s (320 irreducible k-points) on 4 vCPUs (AMD EPYC).", "Together these used 5.5 vCPU-minutes."]}}